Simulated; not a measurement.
{"formula": "Zr3Ag", "space_group": "Imm2", "property": "optical response and colour of a metal", "method": {"name": "r²SCAN", "program": "dft", "known_error": "In our tests on 21 metals, its reflectance near 633 nm missed the measured one by 4 percentage points in the median, but by 19 to 28 in copper, TiN and AuAl₂, and in an earlier test by 38 in VN."}, "notes": ["The spectrum is that of independent particles, without local fields or spin–orbit coupling. The free electrons' damping isn't calculated, but taken as 0.1 eV. The transitions between bands are smeared by 0.1 eV, and their lifetimes, which would smooth peaks and dips, are left out.", "A reflectance is a flat surface's at normal incidence, and the colour is that of its mirror reflection in daylight. They and ε are means over polarisations. The film is free-standing and has that mean ε, and the sunlight is AM1.5G. The sphere is far smaller than the wavelength, and a value for a range is a mean over photon energy.", "r²SCAN puts the filled d bands of Ag too high, so any transitions from them begin too low, in a true metal by some tenths of an eV.", "The lowest plasmon is taken as the first energy at which ε₁ rises through zero with an ε₂ under 2, or under 5 if that zero is sharp. The strongest peak of energy loss can lie far higher. Over 8 eV ε₁ often grazes zero, so the plasmon can be many eV wide, and another zero could have counted. Its energy hasn't been tested against measurement."], "structure": {"cell": {"a": 3.205, "b": 9.969, "c": 5.422}, "sites": [["Zr", "2a", 0, 0, 0], ["Zr", "4d", 0, 0.2281, 0.3937], ["Ag", "2b", 0, 0.5, 0.0484]], "relaxed_in": "r²SCAN", "starting_structure": "a calculated one from the Alexandria database"}, "values": {"unscreened_plasma_energy_of_free_electrons_eV": 3.02, "least_unscreened_plasma_energy_over_polarisations_eV": 2.89, "polarisation_of_plasmon_and_onset": "along a", "lowest_plasmon_eV": 14.33, "interband_onset_eV": null, "reflectance_percent": {"450 nm": 57, "550 nm": 58, "633 nm": 61, "650 nm": 61}, "permittivity_at_633_nm": {"ε1": -4.9, "ε2": 25}, "interband_ε2": {"0.5 eV": 80, "0.75 eV": 75, "1 eV": 53, "1.25 eV": 44, "1.5 eV": 28, "2 eV": 24, "3 eV": 15, "5 eV": 5.9}, "plasmonic_quality_−ε1/ε2_at_633_nm": 0.2, "colour_CIELAB": {"L*": 81, "a*": 2, "b*": 2, "C*": 3}, "sunlight_absorbed_by_an_opaque_piece_percent": 37, "daylight_through_a_10_nm_film_percent": 21, "width_of_hyperbolic_range_eV": 0.0, "absorption_of_a_small_sphere_in_water_um2_per_um3": {"400 to 700 nm": 14, "700 to 1350 nm": 4.2}, "mean_interband_ε2_from_800_to_2500_nm": 54}, "ground_state": {"method": "r²SCAN", "program": "dft", "energy_above_hull_meV_per_atom": 89, "magnetic_order": "none"}, "notes_on_the_results": {"notes": ["The free electrons' plasma energy is 3.02 eV (3.3 along a, 2.9 along b and 2.9 along c). The plasmon is given for light polarised along a, where the crystal conducts best. That polarisation's ε₁ first rises through zero at 0.30 eV, but with an ε₂ of 130 that is too damped to count as a plasmon. The lowest zero that is sharp, or has little loss, is the plasmon at 14.33 eV.", "For light polarised along a, the ε₂ of the transitions between bands is already over 1 at 0.3 eV, the lowest energy that is looked at, so no onset is given. A clear window, in which it stays under 1 just above the plasmon, is looked for only where the plasmon lies under 5 eV.", "At 633 nm, depending on the polarisation, it reflects 60% along a, 62% along b and 61% along c, a contrast of 2 points.", "The absorption of a small sphere of it in water has no strong, clear peak between 0.5 and 5 eV, but rises to 86 μm² per μm³ by 5 eV. The sphere's plasmon needs ε₁ near −3.5 and a small ε₂.", "From 0.45 eV to 1.08 eV, ε₁ is negative for one polarisation and positive for another. But to count as hyperbolic it has to be larger in size than ε₂ in both, and no such range is 0.05 eV wide. Within that stretch it comes nearest at 0.79 eV, where ε is −9.6 + 72i along a, 11 + 77i along b and 6.9 + 75i along c.", "The remaining notes are on the crystal's structure and ground state.", "Another structure of this formula, one built by analogy with a form of Zr₃Au, in space group Pm-3n, lies 24 meV per atom below the crystal."]}, "run_times": {"this_property": ["r²SCAN single point with independent-particle optics (4 atoms, 784 k-points, 392-point k-mesh for the optics, 69 bands, k·p interpolation between the k-points): 37 s on 4 vCPUs (AMD EPYC)."]}}